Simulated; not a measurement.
{"formula": "SrMg3Ag2", "space_group": "C2/m", "property": "electric field gradients and quadrupole couplings", "method": {"name": "r²SCAN", "program": "dft", "known_error": "In our tests on 74 crystals, 83 quadrupole couplings of various elements lay typically 10% from the measured ones, and within 25% four times in five, though small ones can be far off."}, "notes": ["The gradients are for atoms at rest. Vzz is the tensor's principal value of largest size. A coupling is the size of eQVzz/h, for the isotope's tabulated quadrupole moment Q (Stone, IAEA, INDC(NDS)-0833, 2021). A site's number counts its element's sites in the structure's order."], "caution": "Some of these results are doubtful; see the notes after them.", "structure": {"cell": {"a": 16.847, "b": 4.556, "c": 8.702, "beta": 116.44}, "sites": [["Sr", "4i", 0.1493, 0, 0.069], ["Mg", "4i", 0.0386, 0, 0.367], ["Mg", "4i", 0.3164, 0, 0.5501], ["Mg", "4i", 0.4042, 0, 0.3171], ["Ag", "4i", 0.1902, 0, 0.6776], ["Ag", "4i", 0.4813, 0, 0.832]], "relaxed_in": "r²SCAN", "starting_structure": "a calculated one from the Alexandria database"}, "values": {"sites": {"Sr": {"Vzz_1e21_V_per_m2": 1.97, "asymmetry": 0.84, "isotope": "87Sr", "quadrupole_coupling_size_MHz": 14.6, "highest_NQR_line_MHz": 2.28}, "Mg1": {"Vzz_1e21_V_per_m2": 0.58, "asymmetry": 0.71, "Vzz_axis": "along a", "isotope": "25Mg", "quadrupole_coupling_size_MHz": 2.81, "highest_NQR_line_MHz": 0.779}, "Mg2": {"Vzz_1e21_V_per_m2": -0.56, "asymmetry": 0.19, "Vzz_axis": "towards a neighbouring Mg", "isotope": "25Mg", "quadrupole_coupling_size_MHz": 2.71, "highest_NQR_line_MHz": 0.808}, "Mg3": {"Vzz_1e21_V_per_m2": 1.32, "asymmetry": 0.3, "Vzz_axis": "at 77° to its shortest bond (to Ag)", "isotope": "25Mg", "quadrupole_coupling_size_MHz": 6.37, "highest_NQR_line_MHz": 1.88}, "Ag1": {"Vzz_1e21_V_per_m2": 3.62, "asymmetry": 0.09}, "Ag2": {"Vzz_1e21_V_per_m2": -5.49, "asymmetry": 0.26}}}, "ground_state": {"method": "r²SCAN", "program": "dft", "energy_above_hull_meV_per_atom": 41, "magnetic_order": "none"}, "notes_on_the_results": {"notes": ["At Sr, Ag1 and Ag2, a coarser mesh of k-points may change the gradient by up to a quarter, or by 0.04 × 10²¹ V/m² where it is small.", "Where the asymmetry is near 1, Vzz's sign and axis say little.", "The remaining notes are on the crystal's structure and ground state.", "Another structure of this formula, one from Alexandria in space group P6/mmm, lies 41 meV per atom below the crystal."]}, "run_times": {"this_property": ["r²SCAN single point with electric field gradients, 2 runs (12 atoms): 15 s (324 k-points) and 36 s (768 k-points) on 16 vCPUs (Intel Xeon)."]}}